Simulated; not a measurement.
{"formula": "TiSi2", "space_group": "Fddd", "property": "the elastic constants, and the bulk, shear and Young's moduli", "method": {"name": "small strains, starting from the crystal as relaxed in OFR2", "program": "VASP 6.6.1", "run_in": "OFR2", "as_run": ["VASP strained the relaxed crystal, in OFR2."], "in_general": "The cell is strained slightly along each independent direction, its atoms are relaxed, and the elastic constants are read from the stresses, in the ground state's own method and magnetic order. The moduli are Hill's means for a dense polycrystal at 0 K. They say how a perfect crystal gives at first, and nothing of when it yields or breaks. Our DFT code, VASP or ABINIT gives the forces and stresses, and our own scripts fit the constants to them. Outside our DFT code they also relax the atoms, and they correct VASP's stress for its cutoff."}, "notes": ["VASP strained the relaxed crystal, in OFR2."], "structure": {"origin_choice": 2, "cell": {"a": 4.766, "b": 8.206, "c": 8.524}, "sites": [["Ti", "8a", 0.125, 0.125, 0.125], ["Si", "16f", 0.125, 0.4629, 0.125]], "relaxed_in": "OFR2", "starting_structure": "a measured one from the Crystallography Open Database"}, "values": {"bulk_modulus_in_GPa": 148, "shear_modulus_in_GPa": 118, "Young's_modulus_in_GPa": 279}, "notes_on_the_results": {"notes": ["Elastic constants in GPa (atoms relaxed under strains of about 2%, x along a and y in the plane of a and b): C₁₁ = 330, C₁₂ = 26.4, C₁₃ = 87.4, C₂₂ = 322, C₂₃ = 28.1, C₃₃ = 415, C₄₄ = 75.3, C₅₅ = 110, C₆₆ = 119.", "A polycrystal, by Hill's mean: bulk modulus 148 GPa, shear modulus 118 GPa, Young's modulus 279 GPa, Poisson's ratio 0.19."]}, "run_times": {"this_calculation": ["The learned potential PET-OMat, finite-difference Hessian to precondition DFT's relaxation, 6 runs (6 atoms): 12 to 13 s each on 4 vCPUs (AMD EPYC), summing to 74 s.", "VASP, OFR2 relaxation in a fixed cell for the elastic constants, 6 runs (6 atoms, 14×14×14 k-mesh, 3 steps): 4.7 to 7.5 min each on 32 vCPUs, summing to 40 min.", "Together these used 21 vCPU-hours."]}}